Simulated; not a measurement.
{"formula": "C3H5N5O3Zn", "space_group": "Cc", "property": "piezoelectric response", "method": {"name": "r²SCAN+rVV10, from the Berry phases and stresses of strained cells, the Born charges and the vibrations at Γ, at 0 K, with the response to a field in r²SCAN", "program": "dft", "known_error": "In our tests of r²SCAN on three crystals like wurtzite, d₃₃ was 2 to 20% from the measured one, and a soft crystal's coefficients, or those whose electrons' and atoms' parts largely cancel, can be much further off."}, "notes": ["The H nuclei's zero-point motion is left out, and can change the response greatly where a hydrogen bond is short or a group of atoms turns easily.", "The coefficients are the independent ones of one domain, in Voigt's notation, with x along a and y in the plane of a and b. e is for a held strain, and d for a free crystal. Both change sign in the inverted crystal.", "The remaining notes are on the crystal's structure and ground state.", "The gap in r²SCAN+rVV10 is typically 20 to 30% too narrow, by our tests."], "caution": "Some of these results are doubtful; see the notes after them.", "values": {"largest_longitudinal_e_C_per_m2": 0.24, "largest_longitudinal_d_pC_per_N": null, "largest_shear_d_pC_per_N": null, "size_of_hydrostatic_d_pC_per_N": null, "largest_longitudinal_g_mV_m_per_N": null, "largest_thickness_coupling_k2_percent": null, "largest_shear_thickness_coupling_k2_percent": null, "largest_clamped_film_e31f_C_per_m2": 0.59, "largest_harvesting_figure_GPa": null, "e_C_per_m2": {"e11": -0.07, "e12": -0.07, "e13": 0.06, "e15": 0.04, "e24": -0.06, "e26": -0.12, "e31": 0.23, "e32": -0.06, "e33": -0.13, "e35": 0.24}, "d_pC_per_N": null, "elastic_constants_GPa": {"C11": 83.7, "C12": 39.8, "C13": 29.3, "C22": 64.8, "C23": 23.9, "C33": 41.9, "C44": 12.6, "C55": 8.4, "C66": 27.8, "C15": 12.5, "C25": 1.4, "C35": 6.2, "C46": 4.3}}, "structure": {"cell": {"a": 9.452, "b": 9.374, "c": 7.844, "beta": 113.2}, "sites": [["Zn", "4a", 0.0001, 0.0876, -0.0004], ["C", "4a", 0.0308, 0.3573, 0.8279], ["C", "4a", 0.2758, 0.2197, 0.2597], ["C", "4a", 0.3125, 0.0143, 0.6742], ["O", "4a", 0.1713, 0.3396, 0.89], ["O", "4a", 0.1874, 0.3143, 0.2716], ["O", "4a", 0.2642, 0.1327, 0.6071], ["N", "4a", 0.2169, 0.0934, 0.175], ["N", "4a", 0.3651, 0.4183, 0.6506], ["N", "4a", 0.4309, 0.2451, 0.3338], ["N", "4a", 0.4461, 0.4035, 0.8494], ["N", "4a", 0.4678, 0.0137, 0.2503], ["H", "4a", 0.0417, 0.4348, 0.2476], ["H", "4a", 0.0444, 0.1535, 0.3749], ["H", "4a", 0.2961, 0.3303, 0.6046], ["H", "4a", 0.2962, 0.4936, 0.125], ["H", "4a", 0.3753, 0.347, 0.8951]], "relaxed_in": "r²SCAN+rVV10", "starting_structure": "a measured one from the Crystallography Open Database"}, "ground_state": {"method": "r²SCAN+rVV10", "program": "dft", "energy_above_hull_meV_per_atom": 60, "magnetic_order": "none"}, "notes_on_the_results": {"notes": ["The longitudinal e is largest in size along (x, y, z) = (−0.35, 0.00, 0.94), at −0.24 C/m². Of that, −0.04 comes from the electrons with the atoms held, and −0.20 from the atoms' shifts.", "The coupling k² of a plate's longitudinal thickness vibration is too unsure to count as a result, since a strain or a vibration is so soft that a small error in its stiffness would change it by more than a quarter. A shear thickness vibration's k² is too unsure to count as a result, since a small error in the forces would change it by more than a quarter.", "In a film that its substrate holds in the plane, the transverse coefficient e₃₁,f, which is the charge on its faces for a stretch in the plane, is up to 0.59 C/m² in size, with the film's normal along (x, y, z) = (−0.32, 0.00, 0.95). With that normal, e₃₁,f is +0.59 C/m² for a stretch along (x, y, z) = (0.95, 0.00, 0.32), against +0.21 for one across that. Of the +0.59, −0.02 comes from the electrons with the atoms held, and +0.61 from the atoms' shifts, to which the vibration at 88 cm⁻¹ (42% Zn, 29% N and 17% O, by kinetic energy) gives +0.33. Its square over the permittivity is too unsure to count as a result, since a small error in the forces would change that by more than a quarter.", "The strain coefficients d are too unsure to count one by one, since together they would change by more than a quarter with C₁₁, C₂₂, … C₆₆ each 1 GPa stiffer and the vibrations stiffer by their likely error. Most of that change comes from the vibrations, the lowest of which is at 31 cm⁻¹. So stiffened, the largest longitudinal d would be 10.6 pC/N, a plate's largest voltage coefficient g would be 238 mV m/N and the largest shear coefficient would be 21.2 pC/N. The hydrostatic coefficient is too unsure to count as a result, since a small error in the forces would change it by more than a quarter.", "Those oversensitive figures came out as follows: the longitudinal k² 3.6%, the shear k² 17.5%, e₃₁,f²/ε 7.5 GPa, the largest longitudinal d 19.0 pC/N, a plate's largest g 379.3 mV m/N, the largest shear coefficient 37.3 pC/N and the hydrostatic coefficient 7.7 pC/N.", "The lowest vibration at Γ, at 31 cm⁻¹, is too near zero to tell whether the crystal would distort."]}, "run_times": {"this_property": ["r²SCAN+rVV10 finite-difference Γ-point phonons with their ground state (34 atoms, 36 k-points): 6.0 min on 16 vCPUs (AMD EPYC).", "r²SCAN DFPT permittivity and Born charges with their ground state (34 atoms, 36 k-points, further k-points of its own for the field's response): 34 s on 4 vCPUs (Intel Xeon 6975P-C).", "r²SCAN+rVV10 single point with Berry-phase polarisation, 9 runs (34 atoms, 4×4×4 k-mesh): 7 to 21 s each on 16 vCPUs, summing to 1.9 min.", "Together these used 2.1 vCPU-hours."]}}